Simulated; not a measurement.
{"formula": "SrCa2Pt9", "space_group": "R-3m", "property": "plasma frequency and Fermi velocity", "method": {"name": "r²SCAN", "program": "The DFT code and BoltzTraP2 26.3.1", "known_error": "In our tests on 28 metals, its plasma frequencies missed the measured ones by 13% in the median and were mostly too high, most of all in the magnets Fe and FeSn, at 1.7 and 2.6 times the measured."}, "notes": ["BoltzTraP2 interpolated the bands from 663 irreducible k-points. The sums over the Fermi surface are at 300 K, without spin–orbit coupling. The plasma frequency is Drude's, unscreened. All electrons are taken to have one mean free path λ, which isn't calculated. Correlations that make electrons heavier are left out."], "values": {"plasma_frequency_eV": 3.57, "rms_fermi_velocity_1e5_m_per_s": 4.42, "resistivity_times_mean_free_path_1e-16_ohm_m2": 18.6, "lowest_plasma_frequency_eV": 2.27, "highest_plasma_frequency_eV": 4.07, "resistivity_times_mean_free_path_along_best_axis_1e-16_ohm_m2": 14.7, "resistivity_times_mean_free_path_along_worst_axis_1e-16_ohm_m2": 39.7}, "structure": {"cell": {"a": 5.416, "c": 26.389}, "sites": [["Sr", "3a", 0, 0, 0], ["Ca", "6c", 0, 0, 0.1415], ["Pt", "3b", 0, 0, 0.5], ["Pt", "6c", 0, 0, 0.3318], ["Pt", "18h", 0.1653, 0.8347, 0.2487]], "relaxed_in": "r²SCAN", "starting_structure": "a calculated one from the Open Quantum Materials Database"}, "ground_state": {"method": "r²SCAN", "program": "dft", "energy_above_hull_meV_per_atom": 0, "magnetic_order": "none"}, "notes_on_the_results": {"notes": ["The plasma frequency is 4.07 eV in the ab plane and 2.27 along c, with a root mean square of 3.57. On their own k-mesh, these sums have 0.47 states per eV and atom at the Fermi level.", "The resistivity times λ is 14.7 × 10⁻¹⁶ Ω m² in the ab plane and 39.7 along c, with a harmonic mean of 18.6."]}, "run_times": {"this_property": ["r²SCAN single point with band energies (12 atoms, 242 k-points, bands at 48 k-points): 26 s on 4 vCPUs (AMD EPYC).", "r²SCAN single point with band energies, 6 runs (12 atoms, 242 k-points): from 13 s (bands at 98 k-points) to 49 s (bands at 663 k-points) on 16 vCPUs (AMD EPYC), summing to 2.6 min.", "BoltzTraP2, band interpolation and Boltzmann transport, 4 runs (12 atoms, 7 bands): from 3 s (48 irreducible k-points) to 6 s (663 irreducible k-points) on 4 vCPUs (AMD EPYC), summing to 17 s.", "Together these used 45 vCPU-minutes."]}}